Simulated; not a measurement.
{"material": "amorphous Sn₀.₉Si₀.₁O₂ on 4H-SiC", "family": "amorphous insulators on GaN and silicon carbide", "design": {"channel": "4H-SiC", "host": "Sn", "guest": "Si", "share": 0.1, "nitrogen": 0}, "what": "one cell of amorphous Sn₀.₉Si₀.₁O₂", "formula": "Sn33O74Si4", "method": "Quenched from the melt with the learned potential PET-MAD, which also gave the vibrations, and relaxed with its cell in r²SCAN (our DFT code). The gap with vibrations is from one snapshot, so its difference from the gap at rest is noisy. A gap is at Γ. It passes over one filled level for every 20 anions, and up to as many empty ones that are spread over fewer than ten atoms. The optical permittivity is from r²SCAN in VASP.", "check_against_measurements": {"summary": "Barriers for holes were compared with 18 photoemission values from three groups, mostly of simple oxides on GaN. A change of insulator within one group's values was 0.63 eV off, against 1.03 eV for predicting no change, but among the metal oxides alone it was hardly better than predicting no change. Barriers for electrons failed the same check (1.6 eV off, no better than no change), and oxynitrides, the interface's own dipole and the other properties are unchecked.", "properties": {"barrier for holes": {"bar": "missed, with an error in a change of 0.63 eV, where 0.5 was allowed and predicting no change gives 1.03", "least_change_taken_as_resolved": "0.65 eV"}}, "failed": {"barrier for electrons": "an error in a change of 1.63 eV, against a bar of 0.50 and 1.60 for predicting no change"}}, "known_limit": "Against 12 measured cases on GaN and SiC, ten of this method's conduction edges were within about 0.8 eV, as often high as low. MgO's was about 3 eV too low, and that of an oxide of Al and Ti 1.5 eV too high. So a change in the barrier for electrons between insulators was no better than predicting none.", "caveats": ["By our own rule, a cell is partly crystallised if its cations' strongest Bragg peak is over half a perfect crystal's. Glassy ones have 0.15 to 0.4 of it, and some lie between.", "The hybrid's gaps of these glasses can miss those of real films by about 2 eV either way. Silica's is 9.9 eV against a measured 8.9 (Afanas'ev and Stesmans, 2000), and MgO's barriers on GaN are 2.3 eV for holes and 0.1 for electrons, against a measured 1.2 and 2.8 (Supardan and colleagues, 2019)."], "quench_ps": 14.7, "partly_crystallised": false, "density_g_cm3": 5.483, "optical_permittivity_zz": 3.698, "gap_ev": {"r2scan": 1.766, "hse06": 2.824, "dielectric_dependent_pbe0": 3.757, "dielectric_dependent_pbe0_with_vibrations": 3.512}, "cations": {"Si": {"anions_around": 4.0, "median_bond_angstrom": 1.627}, "Sn": {"anions_around": 5.545, "median_bond_angstrom": 2.056}}, "largest_force_left_ev_angstrom": 0.19, "structure_from_learned_potential": {"lattice_angstrom": [[11.819, 0.0, 0.0], [0.0, 11.819, 0.0], [0.0, 0.0, 11.819]], "sites_fractional": [["O", 0.629, 0.1477, 0.4705], ["O", 0.4164, 0.1129, 0.3218], ["O", 0.6204, 0.1862, 0.7607], ["O", 0.8394, 0.6566, 0.428], ["Sn", 0.5777, 0.0903, 0.296], ["Sn", 0.4519, 0.7238, 0.4372], ["Sn", 0.671, 0.2444, 0.6068], ["Sn", 0.7417, 0.1757, 0.0822], ["O", 0.1933, 0.7098, 0.0626], ["O", 0.9186, 0.5356, 0.7222], ["O", 0.7495, 0.4914, 0.0211], ["Sn", 0.7455, 0.3885, 0.88], ["O", 0.4411, 0.375, 0.8935], ["O", 0.9256, 0.6307, 0.0748], ["O", 0.3247, 0.494, 0.0615], ["Sn", 0.946, 0.0028, 0.2649], ["Sn", 0.8287, 0.2884, 0.3294], ["O", 0.3893, 0.1864, 0.7673], ["O", 0.065, 0.7293, 0.5042], ["Sn", 0.3144, 0.3341, 0.0167], ["O", 0.5741, 0.0287, 0.9024], ["Sn", 0.3511, 0.5241, 0.5652], ["O", 0.6543, 0.2737, 0.9692], ["Sn", 0.4815, 0.5432, 0.8618], ["O", 0.6055, 0.7106, 0.3571], ["O", 0.2897, 0.3669, 0.5872], ["Sn", 0.0426, 0.6203, 0.6324], ["O", 0.0251, 0.9306, 0.6693], ["O", 0.6874, 0.2239, 0.251], ["O", 0.8471, 0.0488, 0.13], ["O", 0.2257, 0.9111, 0.7619], ["O", 0.0707, 0.1024, 0.2175], ["O", 0.8453, 0.8938, 0.5384], ["Sn", 0.0451, 0.7375, 0.1188], ["O", 0.6734, 0.836, 0.0634], ["O", 0.3955, 0.8721, 0.0072], ["O", 0.1851, 0.5471, 0.5084], ["O", 0.0009, 0.3193, 0.3223], ["O", 0.6384, 0.4687, 0.406], ["Sn", 0.8944, 0.3961, 0.6241], ["Sn", 0.5381, 0.9419, 0.047], ["Sn", 0.3227, 0.3331, 0.7455], ["O", 0.5405, 0.6373, 0.9888], ["O", 0.3524, 0.6627, 0.8756], ["O", 0.7921, 0.6963, 0.8789], ["O", 0.9069, 0.7372, 0.6685], ["O", 0.9923, 0.4793, 0.5137], ["O", 0.8378, 0.8541, 0.2758], ["Sn", 0.1855, 0.6802, 0.3895], ["O", 0.8698, 0.2788, 0.143], ["Sn", 0.7675, 0.6402, 0.724], ["Sn", 0.3579, 0.7137, 0.0382], ["O", 0.6451, 0.5121, 0.8112], ["O", 0.386, 0.5638, 0.3959], ["O", 0.0587, 0.4098, 0.1014], ["O", 0.0331, 0.1705, 0.9957], ["O", 0.9087, 0.3621, 0.9231], ["Sn", 0.9343, 0.7887, 0.4057], ["Si", 0.6163, 0.4885, 0.5403], ["O", 0.4554, 0.8247, 0.7422], ["Sn", 0.9509, 0.0145, 0.9932], ["Sn", 0.3505, 0.5178, 0.231], ["Sn", 0.3239, 0.2403, 0.2849], ["O", 0.7759, 0.3302, 0.7242], ["O", 0.8266, 0.9182, 0.7727], ["O", 0.3095, 0.7833, 0.3633], ["Sn", 0.9015, 0.4611, 0.094], ["O", 0.8594, 0.1148, 0.3733], ["O", 0.3312, 0.6959, 0.5788], ["O", 0.2155, 0.2836, 0.3983], ["Sn", 0.0437, 0.2563, 0.8467], ["Sn", 0.2981, 0.7623, 0.737], ["O", 0.0263, 0.318, 0.6943], ["O", 0.0431, 0.9251, 0.891], ["Si", 0.901, 0.8761, 0.6678], ["O", 0.5188, 0.5832, 0.5607], ["O", 0.8091, 0.095, 0.9239], ["O", 0.6009, 0.0869, 0.1187], ["Sn", 0.1151, 0.4143, 0.4105], ["Sn", 0.7117, 0.0393, 0.785], ["O", 0.804, 0.3146, 0.4993], ["Si", 0.5576, 0.8431, 0.6529], ["Sn", 0.6702, 0.8282, 0.2473], ["Sn", 0.731, 0.5815, 0.3293], ["O", 0.7378, 0.5253, 0.597], ["O", 0.4204, 0.3669, 0.2397], ["O", 0.2259, 0.2633, 0.1472], ["O", 0.4066, 0.1939, 0.0235], ["Sn", 0.7567, 0.032, 0.4927], ["O", 0.6508, 0.7444, 0.6735], ["O", 0.1858, 0.5258, 0.2916], ["Sn", 0.0511, 0.2517, 0.1558], ["O", 0.6722, 0.9656, 0.3622], ["O", 0.9992, 0.8989, 0.1153], ["O", 0.5652, 0.3721, 0.5932], ["O", 0.6226, 0.9656, 0.6603], ["Si", 0.1048, 0.9732, 0.7757], ["O", 0.0509, 0.7137, 0.2861], ["O", 0.5126, 0.849, 0.5231], ["O", 0.1594, 0.6599, 0.74], ["O", 0.1049, 0.1101, 0.7814], ["Sn", 0.7081, 0.6661, 0.0153], ["O", 0.7883, 0.1162, 0.6371], ["O", 0.2053, 0.3286, 0.8767], ["Sn", 0.5063, 0.1908, 0.8886], ["O", 0.8239, 0.4555, 0.2585], ["O", 0.382, 0.4977, 0.7321], ["O", 0.4131, 0.665, 0.1876], ["O", 0.7188, 0.6663, 0.1841], ["O", 0.0252, 0.9261, 0.3865], ["O", 0.5267, 0.9165, 0.219]]}, "structure_after_r2scan": {"lattice_angstrom": [[11.569, -0.352, 0.2], [-0.352, 12.094, -0.081], [0.2, -0.081, 11.3]], "sites_fractional": [["O", 0.6219, 0.1266, 0.4833], ["O", 0.4085, 0.1035, 0.3121], ["O", 0.5954, 0.1585, 0.7551], ["O", 0.8411, 0.6651, 0.4432], ["Sn", 0.5698, 0.071, 0.3124], ["Sn", 0.4349, 0.7336, 0.4308], ["Sn", 0.6662, 0.238, 0.6117], ["Sn", 0.7366, 0.1595, 0.0859], ["O", 0.1904, 0.6797, 0.0645], ["O", 0.929, 0.5575, 0.7082], ["O", 0.7079, 0.491, 0.0457], ["Sn", 0.689, 0.3958, 0.8931], ["O", 0.5025, 0.4006, 0.9034], ["O", 0.9157, 0.6237, 0.0639], ["O", 0.3339, 0.4909, 0.0618], ["Sn", 0.9466, 0.9999, 0.2515], ["Sn", 0.83, 0.2821, 0.3277], ["O", 0.3633, 0.2272, 0.8373], ["O", 0.0685, 0.7404, 0.5046], ["Sn", 0.3331, 0.3421, 0.98], ["O", 0.5654, 0.0103, 0.9081], ["Sn", 0.3292, 0.5265, 0.5881], ["O", 0.645, 0.2516, 0.9765], ["Sn", 0.4848, 0.5464, 0.8191], ["O", 0.6009, 0.7087, 0.3778], ["O", 0.2484, 0.3629, 0.5568], ["Sn", 0.0625, 0.6651, 0.661], ["O", 0.0639, 0.9478, 0.662], ["O", 0.6836, 0.2052, 0.2602], ["O", 0.8406, 0.0349, 0.121], ["O", 0.2805, 0.9455, 0.741], ["O", 0.0584, 0.0921, 0.1481], ["O", 0.874, 0.9103, 0.5415], ["Sn", 0.0416, 0.7341, 0.1031], ["O", 0.6656, 0.8248, 0.0714], ["O", 0.3861, 0.837, 0.0039], ["O", 0.1642, 0.5663, 0.5545], ["O", 0.0056, 0.3021, 0.2997], ["O", 0.6082, 0.4812, 0.419], ["Sn", 0.888, 0.4084, 0.6238], ["Sn", 0.5267, 0.9148, 0.0578], ["Sn", 0.2544, 0.2879, 0.7163], ["O", 0.5299, 0.6375, 0.9724], ["O", 0.3503, 0.6455, 0.851], ["O", 0.7866, 0.7177, 0.8803], ["O", 0.9236, 0.7645, 0.6874], ["O", 0.9933, 0.4299, 0.4842], ["O", 0.842, 0.8501, 0.276], ["Sn", 0.1643, 0.6506, 0.3888], ["O", 0.859, 0.2796, 0.1363], ["Sn", 0.778, 0.651, 0.7196], ["Sn", 0.3598, 0.6729, 0.0341], ["O", 0.6614, 0.5387, 0.8097], ["O", 0.385, 0.563, 0.4207], ["O", 0.0382, 0.4102, 0.0592], ["O", 0.0138, 0.2002, 0.9655], ["O", 0.8635, 0.4074, 0.9234], ["Sn", 0.9441, 0.7956, 0.4036], ["Si", 0.6066, 0.4764, 0.562], ["O", 0.4943, 0.8215, 0.7603], ["Sn", 0.9672, 0.0301, 0.9786], ["Sn", 0.3612, 0.503, 0.2451], ["Sn", 0.3384, 0.2239, 0.2363], ["O", 0.7583, 0.3359, 0.7341], ["O", 0.8637, 0.9511, 0.7861], ["O", 0.2864, 0.7666, 0.3667], ["Sn", 0.8747, 0.4638, 0.0983], ["O", 0.8704, 0.1118, 0.3726], ["O", 0.3471, 0.6971, 0.6021], ["O", 0.2109, 0.2337, 0.3561], ["Sn", 0.0151, 0.344, 0.8847], ["Sn", 0.3239, 0.7886, 0.7544], ["O", 0.0167, 0.3394, 0.712], ["O", 0.1059, 0.0086, 0.8795], ["Si", 0.9323, 0.8993, 0.6734], ["O", 0.5122, 0.556, 0.6297], ["O", 0.8081, 0.1068, 0.9242], ["O", 0.5903, 0.0631, 0.1264], ["Sn", 0.1291, 0.3587, 0.4196], ["Sn", 0.7201, 0.0434, 0.7885], ["O", 0.7906, 0.3139, 0.4982], ["Si", 0.5785, 0.8357, 0.6438], ["Sn", 0.6691, 0.8188, 0.2568], ["Sn", 0.7277, 0.5822, 0.3483], ["O", 0.741, 0.5178, 0.595], ["O", 0.4304, 0.3638, 0.2605], ["O", 0.225, 0.2853, 0.1202], ["O", 0.4153, 0.212, 0.0572], ["Sn", 0.764, 0.029, 0.5003], ["O", 0.6695, 0.7394, 0.6371], ["O", 0.1908, 0.4948, 0.3157], ["Sn", 0.0524, 0.2561, 0.1341], ["O", 0.6796, 0.9594, 0.3641], ["O", 0.9939, 0.8859, 0.078], ["O", 0.5566, 0.3545, 0.6019], ["O", 0.6596, 0.9522, 0.6506], ["Si", 0.1619, 0.0117, 0.7456], ["O", 0.0408, 0.6972, 0.2784], ["O", 0.5059, 0.8552, 0.5264], ["O", 0.1569, 0.7341, 0.7802], ["O", 0.184, 0.1373, 0.6937], ["Sn", 0.6976, 0.66, 0.0172], ["O", 0.7964, 0.1283, 0.6423], ["O", 0.1902, 0.349, 0.8729], ["Sn", 0.5026, 0.1644, 0.908], ["O", 0.8185, 0.453, 0.2734], ["O", 0.3454, 0.4466, 0.7393], ["O", 0.4152, 0.653, 0.2008], ["O", 0.7169, 0.6619, 0.1955], ["O", 0.0456, 0.9261, 0.3554], ["O", 0.5136, 0.891, 0.24]]}, "run_times": ["r²SCAN and HSE06 on the channel's crystal in our DFT code (8 atoms): 8 s on 16 vCPUs (Intel Xeon).", "melt, quench and vibrations of the glass with PET-MAD, 6 runs (111 atoms): 1,186 to 2,713 s each on 4 vCPUs (AMD EPYC, Intel Xeon).", "r²SCAN relaxation of the glass in our DFT code, 6 runs (111 atoms): 157 to 743 s each on 16 vCPUs (AMD EPYC, Intel Xeon).", "levels of the glass in our DFT code, once with HSE06 and twice with dielectric-dependent PBE0, 6 runs (111 atoms): 330 to 728 s each on 16 vCPUs (AMD EPYC, Intel Xeon).", "melt and quench of the insulator on the channel with PET-MAD, 10 runs (282 atoms): 537 to 2,251 s each on 16 vCPUs (AMD EPYC, Intel Xeon).", "r²SCAN relaxation of the stack in our DFT code, 10 runs (378 atoms): 231 to 531 s each on 16 vCPUs (Intel Xeon)."]}